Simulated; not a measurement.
{"formula": "La3GdO", "space_group": "Pm-3m", "property": "Bader charges", "method": {"name": "r²SCAN+rVV10, with Bader's analysis of the density", "program": "our DFT code", "known_error": "In our tests on over 100 crystals, our DFT code's and VASP's mean charges of an element differed by 0.01 e in the median, and by about 0.3 e at most, in perchlorates, where our DFT code's match a calculation with all the electrons."}, "notes": ["Sites are numbered by element in the order of the structure's list, and are given only where an element's atoms differ by 0.05 e or more.", "A range is over the atoms of one site, which the magnetic order or its distortion makes unlike.", "A Bader charge is not an oxidation state: in a salt it's usually smaller, and in an alloy it also counts how the atoms share the space.", "Our own script averages the atoms' charges, and gives any maximum of the density on a bond between two like atoms of a non-metal or metalloid to those atoms.", "Electrons between the atoms, as in an electride, count as an atom's unless the density has a maximum there."], "caution": "The crystal's structure or ground state is in some doubt; see the notes after the results.", "values": {"mean_charges_e": {"La": 0.53, "Gd": -0.12, "O": -1.46}, "charges_of_unlike_sites_e": {"La": {"from": 0.49, "to": 0.61}}, "mean_basin_volumes_Å3": {"La": 30.6, "Gd": 33.6, "O": 13.0}}, "structure": {"cell": {"a": 5.173}, "sites": [["La", "3c", 0, 0.5, 0.5], ["Gd", "1a", 0, 0, 0], ["O", "1b", 0.5, 0.5, 0.5]], "relaxed_in": "r²SCAN+rVV10", "starting_structure": "a calculated one from the Alexandria database"}, "ground_state": {"method": "r²SCAN+rVV10", "program": "our DFT code", "energy_above_hull_meV_per_atom": 0, "magnetic_order": "antiferromagnetic"}, "notes_on_the_results": {"notes": ["The remaining notes are on the crystal's structure and ground state.", "In its magnetic order, a distortion strains the crystal by up to 0.3%, which is averaged out in the structure that is given.", "r²SCAN+rVV10 can choose the wrong magnetic order in a metal."]}, "run_times": {"this_property": ["Our DFT code, r²SCAN+rVV10 single point with Bader charges (10 atoms, 320 k-points, spin-polarised): 25 s on 16 vCPUs (AMD EPYC)."]}}